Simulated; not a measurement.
{"formula": "Mg2ZrRh4Sn", "space_group": "P4/mmm", "property": "plasma frequency and Fermi velocity", "method": {"name": "r²SCAN", "program": "The DFT code and BoltzTraP2 26.3.1", "known_error": "In our tests on 28 metals, its plasma frequencies missed the measured ones by 13% in the median and were mostly too high, most of all in the magnets Fe and FeSn, at 1.7 and 2.6 times the measured."}, "notes": ["BoltzTraP2 interpolated the bands from 390 irreducible k-points. The sums over the Fermi surface are at 300 K, without spin–orbit coupling. The plasma frequency is Drude's, unscreened. All electrons are taken to have one mean free path λ, which isn't calculated. Correlations that make electrons heavier are left out."], "values": {"plasma_frequency_eV": 3.34, "rms_fermi_velocity_1e5_m_per_s": 5.16, "resistivity_times_mean_free_path_1e-16_ohm_m2": 26.4, "lowest_plasma_frequency_eV": 3.23, "highest_plasma_frequency_eV": 3.39, "resistivity_times_mean_free_path_along_best_axis_1e-16_ohm_m2": 25.5, "resistivity_times_mean_free_path_along_worst_axis_1e-16_ohm_m2": 26.8}, "structure": {"cell": {"a": 4.425, "c": 6.455}, "sites": [["Mg", "1a", 0, 0, 0], ["Mg", "1d", 0.5, 0.5, 0.5], ["Zr", "1b", 0, 0, 0.5], ["Rh", "4i", 0, 0.5, 0.2474], ["Sn", "1c", 0.5, 0.5, 0]], "relaxed_in": "r²SCAN", "starting_structure": "a calculated one from the Open Quantum Materials Database"}, "ground_state": {"method": "r²SCAN", "program": "dft", "energy_above_hull_meV_per_atom": 0, "magnetic_order": "none"}, "notes_on_the_results": {"notes": ["The plasma frequency is 3.39 eV in the ab plane and 3.23 along c, with a root mean square of 3.34. On their own k-mesh, these sums have 0.25 states per eV and atom at the Fermi level.", "The resistivity times λ is 26.8 × 10⁻¹⁶ Ω m² in the ab plane and 25.5 along c, with a harmonic mean of 26.4."]}, "run_times": {"this_property": ["r²SCAN single point with band energies, 2 runs (8 atoms, 384 k-points): 13 s (bands at 72 k-points) and 16 s (bands at 165 k-points) on 4 vCPUs (AMD EPYC).", "r²SCAN single point with band energies, 3 runs (8 atoms, 384 k-points): from 11 s to 16 s (both of those: bands at 320 k-points) on 16 vCPUs (AMD EPYC), summing to 38 s.", "BoltzTraP2, band interpolation and Boltzmann transport, 3 runs (8 atoms, 4 bands): from 7 s (72 irreducible k-points) to 8 s (390 irreducible k-points) on 4 vCPUs (AMD EPYC), summing to 23 s.", "Together these used 14 vCPU-minutes."]}}